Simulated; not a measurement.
{"formula": "Nb5Sb", "space_group": "Cmmm", "property": "relaxed structure and formation energy", "method": {"name": "r²SCAN", "program": "dft", "known_error": "On alloys and other crystals with few anions or none in our tests, it missed measured formation enthalpies by 0.05 eV per atom and volumes by 1.5% on average. Its competing phases and elements may have used any of our builds. Put on one zero, their energies agreed within 0.13 meV per atom in nine of ten, but about one magnetic run in fifty ended in another state."}, "notes": ["A learned potential took the relaxation's first steps, and DFT finished it. No distortion of lower symmetry was looked for, except any that an order of spins or orbitals brings, so the crystal may be unstable against one.", "The values with spin–orbit coupling rest on a further run, with no atom moved. All the others leave it out.", "The hull is built from a list of measured and predicted phases of these elements, in the same method. Most of those were relaxed by a learned potential and then loosely by DFT, which in a few left the potential's cell as it was.", "In our tests the cohesive energies of 22 transition metals missed by 0.4 eV per atom on average, and a compound carries its elements' errors in proportion.", "The states at the Fermi level are averaged over about 0.1 eV.", "A label such as Nb1 counts that element's sites, in the structure's order.", "The formation energy is relative to bcc Nb and rhombohedral Sb.", "Our list of phases has no other structure of this formula, so none was compared."], "values": {"formation_energy_eV_per_atom": -0.163, "energy_above_hull_meV_per_atom": 80, "cohesive_energy_eV_per_atom": 5.95, "band_gap_eV": 0.0, "states_at_fermi_level_per_eV_per_atom": 0.79, "unenhanced_sommerfeld_coefficient_mJ_per_K2_per_mol_of_atoms": 1.86, "density_g_per_cm3": 8.78, "volume_Å3_per_atom": 18.49, "magnetic_order": "none", "formation_energy_with_spin_orbit_eV_per_atom": -0.163, "band_gap_with_spin_orbit_eV": 0.0, "states_at_fermi_level_with_spin_orbit_per_eV_per_atom": 0.79, "dimensions_of_bonding": 3, "is_polar": false, "nearest_neighbours_Å": {"Nb–Nb": 2.84, "Nb–Sb": 2.89}, "neighbours": {"Nb1": "10 Nb (4 at 2.84, 4 at 3.30 and 2 at 3.52 Å) and 4 Sb at 2.89 Å", "Nb2": "12 Nb at 2.88 to 3.52 Å and 2 Sb at 2.95 Å", "Nb3": "12 Nb (8 at 2.84 to 2.89 and 4 at 3.33 to 3.52 Å) and 2 Sb at 3.19 Å", "Sb": "12 Nb (4 at 2.89, 4 at 2.95 and 4 at 3.19 Å)"}, "shortest_distances_of_other_pairs_Å": {"Sb–Sb": 3.52}, "lowest_mixture_of_other_formulas": [{"formula": "Nb3Sb", "space_group": "Pm-3n", "share_of_atoms": 0.667, "formation_energy_eV_per_atom": -0.364, "structure_is_from": "the Materials Project"}, {"formula": "Nb", "share_of_atoms": 0.333}], "energy_above_that_mixture_meV_per_atom": 80}, "structure": {"cell": {"a": 4.584, "b": 13.74, "c": 3.522}, "sites": [["Nb", "2a", 0, 0, 0], ["Nb", "4i", 0, 0.3275, 0], ["Nb", "4j", 0, 0.162, 0.5], ["Sb", "2c", 0.5, 0, 0.5]], "relaxed_in": "r²SCAN", "before_relaxation": {"source": "a calculated one from the Alexandria database", "space_group": "Cmmm", "cell": {"a": 4.614, "b": 13.839, "c": 3.505}, "sites": [["Nb", "2a", 0, 0, 0], ["Nb", "4i", 0, 0.3271, 0], ["Nb", "4j", 0, 0.1626, 0.5], ["Sb", "2c", 0.5, 0, 0.5]]}}, "notes_on_the_results": {"notes": ["The relaxed crystal is itself among the listed phases, one from Alexandria.", "No lower state came from starting with parallel or opposed spins."]}, "run_times": {"relaxation_and_ground_state": ["The learned potential PET-MAD, first guess at the structure, which DFT may not use (6 atoms): 11 s on 4 vCPUs (AMD EPYC).", "r²SCAN single point, 9 runs: from 6 s (6 atoms, 270 k-points, light settings) to 30 s (12 atoms, 144 k-points, spin-polarised, light settings) on 4 vCPUs, summing to 2.1 min.", "r²SCAN single point, 2 runs (12 atoms, 144 k-points, spin-polarised, light settings): 20 to 25 s each on 16 vCPUs (AMD EPYC).", "r²SCAN relaxation (6 atoms, 336 k-points, 7 steps): 21 s on 4 vCPUs (AMD EPYC).", "r²SCAN relaxation (6 atoms, 756 k-points, 5 steps): 10 s on 16 vCPUs (AMD EPYC).", "r²SCAN single point with band energies (6 atoms, 384 k-points, bands at 334 k-points): 8 s on 16 vCPUs (AMD EPYC).", "r²SCAN single point with density of states (6 atoms, 192 k-points, 1,536-point k-mesh for the density of states): 12 s on 4 vCPUs (Intel Xeon).", "r²SCAN+SOC single point with density of states (6 atoms, 192 k-points, 1,536-point k-mesh for the density of states): 17 s on 16 vCPUs (Intel Xeon).", "Together these used 33 vCPU-minutes."]}}